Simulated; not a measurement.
{"formula": "CrSi2", "space_group": "P6_222", "property": "relaxed structure and ground state", "method": {"name": "r²SCAN0", "program": "dft", "in_general": "The crystal is relaxed with density functional theory in a plane-wave PAW code, using r²SCAN0, a hybrid of r²SCAN with a quarter of exact exchange, with spin. DFT starts from a learned potential's guess (PET-MAD or PET-OMat) where that lies near the starting structure, and from the starting structure too where the guess goes far. A few collinear magnetic orders are tried wherever a moment survives, and the relaxation keeps the starting symmetry unless such an order lowers it. All this is at 0 K, for perfectly ordered crystals, without zero-point energy, spin–orbit coupling, a Hubbard U or long-range dispersion forces. Here r²SCAN relaxes each crystal first and searches its magnetic orders. r²SCAN0 then relaxes it again on a coarser k-mesh, and its energy is corrected to the usual mesh by the change that r²SCAN shows between the two. In HSE06, where we tested it, that leaves an error of about 2 meV per atom in an insulator, and up to 20 in a metal. Where both functionals give a crystal no moments and a gap of over 0.15 eV, and r²SCAN shows that the coarser mesh displaces its structure, that is corrected in the same way.", "caveats": ["r²SCAN0 is meant for wide gaps. In our tests, those that it put under 5 eV were 0.8 eV too wide on average."]}, "values": {"volume_Å3_per_atom": 11.24, "density_g_per_cm3": 5.32, "formation_energy_eV_per_atom": 0.07, "band_gap_eV": 2.31, "least_direct_gap_eV": 2.6, "magnetic_order": "none"}, "structure": {"cell": {"a": 4.324, "c": 6.251}, "sites": [["Cr", "3c", 0.5, 0, 0], ["Si", "6i", 0.1662, 0.3324, 0]], "relaxed_in": "r²SCAN0", "starting_structure": "a measured one from the Crystallography Open Database", "before_relaxation": {"space_group": "P6_222", "cell": {"a": 4.422, "c": 6.351}, "sites": [["Cr", "3c", 0.5, 0, 0], ["Si", "6i", 0.1667, 0.3334, 0]]}}, "measured": ["Measured at an unlisted temperature: a = 4.422 Å and c = 6.351 Å (Arkiv foer Kemi, Mineralogi och Geologi, A 11, 1, 1934; COD 1010033). Cells that old were often given in kX units, and so may be 0.2% too short. The relaxed volume is 5.9% smaller. In the measured cell, the relaxed fractional coordinates put every atom within 0.01 Å of its measured place."], "notes_on_the_results": {"notes": ["Relaxed CrSi₂: space group P6_222, 9 atoms in the primitive cell, 11.24 Å³ per atom, 5.32 g/cm³", "Neighbours: Cr has 10 Si (4 at 2.43, 4 at 2.49 and 2 at 2.50 Å) and 4 Cr at 3.00 Å. Si has 5 Si (2 at 2.43, 1 at 2.49 and 2 at 2.50 Å) and 5 Cr (2 at 2.43, 2 at 2.49 and 1 at 2.50 Å).", "Formation energy: 0.070 eV per atom, from antiferromagnetic bcc Cr (space group Im-3m) and Si (space group Fd-3m).", "Magnetism: no moments. No lower state with moments came from a search in r²SCAN, or from a start with high spins in r²SCAN0.", "r²SCAN had relaxed the crystal to 11.58 Å³ per atom.", "Band gap (r²SCAN0): 2.31 eV, indirect, from L to M. The least direct gap is 2.60 eV, at L. On this structure r²SCAN's gap is 0.58 eV, and its least direct gap is 0.82 eV. r²SCAN0 is meant for wide gaps. In our tests, those that it put under 5 eV were 0.8 eV too wide on average."]}, "run_times": {"this_calculation": ["r²SCAN single point, 5 runs (9 atoms): from 4 s (100 k-points) to 8 s (486 k-points) on 4 vCPUs (AMD EPYC), summing to 32 s.", "r²SCAN relaxation (9 atoms, 245 k-points, 5 steps): 6 s on 4 vCPUs (AMD EPYC).", "r²SCAN0 single point, 3 runs (9 atoms): from 12 s (245 k-points) to 37 s (100 k-points, spin-polarised) on 16 vCPUs, summing to 71 s.", "r²SCAN0 single point (9 atoms, 100 k-points, spin-polarised): 3.4 min on 16 vCPUs (Intel Xeon).", "r²SCAN0 relaxation (9 atoms, 100 k-points, 7 steps): 66 s on 16 vCPUs (Intel Xeon).", "r²SCAN single point with band energies, 3 runs (9 atoms, 245 k-points): from 5 s (bands at 36 k-points) to 8 s (bands at 122 k-points) on 4 vCPUs (AMD EPYC), summing to 19 s.", "r²SCAN0 single point with band energies (9 atoms, 245 k-points, bands at 5 k-points): 48 s on 16 vCPUs (AMD EPYC).", "Together these used 1.8 vCPU-hours."]}}